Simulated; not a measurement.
{"formula": "PrVO4", "space_group": "I4_1/amd", "property": "band gap", "method": {"name": "HSE06, without phonons or spin–orbit coupling", "program": "our DFT code"}, "notes": ["Real 4f levels can lie within the gap, and absorb light below it.", "The remaining notes are on the crystal's structure and ground state.", "Pr is calculated as trivalent, with its 4f electrons held in the core, so their moment and levels are left out. Its PAW file is pslibrary's, regenerated with an added f projector that was set by agreement with VASP."], "caution": "The crystal's structure or ground state is in some doubt; see the notes after the results.", "values": {"band_gap_eV": 4.53, "gap_type": "direct", "valence_top_at": "Γ", "conduction_bottom_at": "Γ", "least_direct_gap_eV": 4.53}, "measured": ["Measured: band gap 3.06 eV (optical absorption)."], "structure": {"origin_choice": 2, "cell": {"a": 7.415, "c": 6.479}, "sites": [["Pr", "4a", 0, 0.75, 0.125], ["V", "4b", 0, 0.25, 0.375], ["O", "16h", 0, 0.0717, 0.2075]], "relaxed_in": "r²SCAN", "starting_structure": "a calculated one from the Materials Project"}, "ground_state": {"method": "r²SCAN", "program": "our DFT code", "energy_above_hull_meV_per_atom": 0, "band_gap_eV": 3.39, "magnetic_order_without_4f_moments": "none"}, "notes_on_the_results": {"notes": ["The remaining notes are on the crystal's structure and ground state.", "Learned potentials relaxed some other structures of this formula and put them higher, and DFT didn't calculate them, so one may still be lower."], "on_the_method": {"known_error": "In our tests on 35 oxides of early transition metals to which it gave over 4 eV, HSE06's gap was always wider than the measured one, mostly an edge of absorption, by 1.0 eV on average."}}, "run_times": {"this_property": ["Our DFT code, HSE06 single point with band energies (12 atoms, 3×3×3 k-mesh, bands at 5 k-points): 43 s on 16 vCPUs (AMD EPYC)."]}}